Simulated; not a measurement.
{"film": "amorphous Si₃N₄", "guest": "Ru", "charge": "+1", "method": "Plane-wave PAW DFT in our DFT code, at Γ, in fixed periodic cells with one added atom of the guest. Many starts were proposed by a learned potential, and r²SCAN found every structure here, with a cutoff of 330 eV, coarse grids and a held total spin. Energies are single points at those structures, with a free spin and the program's search for lower electronic states, in r²SCAN, r²SCAN+rVV10 and PBEsol at 570 eV, and in HSE06 and DD-PBE0 at 510 eV. (The cutoffs are smooth, and the program's warnings quote their upper ends, 10% higher.) Another method may prefer another site, spin or path than r²SCAN's. DD-PBE0 is PBE0 with 1/ε∞ of exact exchange, here 0.24. A full shell with a wide gap was tested for a magnetic state only in r²SCAN. There is no spin–orbit coupling, and no thermal or zero-point term. A cell's highest filled and lowest empty Kohn–Sham levels are given where they lie at the guest, shifted for its images, which can put them outside the gap.", "cells": "The film is modelled by 6 periodic cells, with no surface, which were chosen from 32 for a low energy, a wide gap and few dangling bonds. First learned NEP potentials quenched them from the melt at a median rate of about 20 K/ps and a chosen density, with springs against gas molecules, and the learned PET-MAD-S 1.6 annealed those. r²SCAN, in an earlier build of our DFT code, then aged each by keeping whichever of over 100 local disturbances lowered it, and r²SCAN+rVV10 relaxed it to zero stress. This record uses 4 of them.", "check_against_measurements": "This film and charge haven't been checked. In the method's main check, which it missed, singly charged ions' barriers in SiO₂ and As₂Se₃ were about a quarter too low. Six looser comparisons were from 56% too low to 31% too high, and four disputed or doubtful measurements were missed by factors of 2 to 9.", "known_errors": "Cells' barriers scatter by a median 21% of their mean. A missed chain leaves a barrier too high, and a missed site too low. Searched twice as hard from another seed, 11 barriers under 2.8 eV moved by a mean of 7% (37% at worst). Higher ones are usually too high: 11 moved by a mean of 12% (39% at worst), mostly downwards. The RPA, at r²SCAN's structures, differed from 113 full shells' barriers by a mean of 4%, and VASP's r²SCAN from 14 barriers by 1%. In cells four times as large, 9 barriers at charge +1 moved by a mean of 1.4%, and 3 other saddles weren't found again. Real films have rarer and deeper traps, and other defects, than a few small cells do.", "film_alone": {"atoms_in_a_cell": {"N": 64, "Si": 48}, "density_g_per_cm3": 3.08, "r²SCAN_permittivity_at_Γ_as_a_median_of_three_cells": {"static": 8.44, "optical": 4.11}, "gap_at_Γ_eV": {"r²SCAN": 3.44, "r²SCAN+rVV10": 3.4, "PBEsol": 2.91, "HSE06": 4.31, "DD-PBE0": 4.98}, "flaws_summed_over_these_cells": {"N with 4 bonds": 14, "N with 2 bonds": 8, "Si with 5 bonds": 6}}, "definitions": "A cell's barrier is the highest top on the lowest chain of hops found that takes the guest from its lowest site to a site at least 10 Å away, and counts from the lowest site. The search, in r²SCAN, pulled the guest from the low sites in many directions, ran elastic bands between some of them, converged the saddles that mattered, and relaxed to both sides of each. The other methods were run only at the first site and r²SCAN's one or two highest tops, so they can miss their own highest. It's that atom's own barrier, with no field and no other defect. The charge is the whole cell's, and the barrier has no correction for its images. The film's strain energy is that of its atoms as they stand, with the guest taken away, over the untouched film. Its lasting change compares the last site with the first, each emptied and relaxed. Two of the film's atoms count as bonded up to 0.33 Å over their covalent radii's sum, unless both are Si, Ge, B or P and they share two or more N, O or C neighbours. A bond is listed as broken or made only if their distance also changes by over 0.5 Å, and a metal's contacts with metals, Si or Ge aren't listed.", "this_charge's_mean_energy_over_the_stablest_at_mid-gap_eV": {"r²SCAN": 0.54, "HSE06": 0.37}, "mean_barrier_eV": {"r²SCAN": 3.78, "r²SCAN+rVV10": 3.81, "PBEsol": 3.56, "HSE06": 3.62, "DD-PBE0": 3.63}, "methods_spread_percent_of_r²SCAN's": 7, "methods_agree_on_the_cells'_order": true, "rates": {"about": "log₁₀ of the rate a second of such a move, from each method's mean barrier, with an assumed prefactor of 10¹³ a second, no field, and the film and the charge unchanged. An error of 0.2 eV is 1.5 powers of ten at 400 °C.", "100 °C": {"r²SCAN": -38.1, "r²SCAN+rVV10": -38.5, "PBEsol": -35.1, "HSE06": -35.9, "DD-PBE0": -36.0, "r²SCAN's_slowest_and_fastest_cells": [-46.5, -24.6]}, "400 °C": {"r²SCAN": -15.3, "r²SCAN+rVV10": -15.5, "PBEsol": -13.7, "HSE06": -14.1, "DD-PBE0": -14.2, "r²SCAN's_slowest_and_fastest_cells": [-20.0, -7.8]}}, "by_cell": {"cell 1": {"search": "18 paths that a learned potential proposed, 226 pulls and 19 bands met 111 sites and 49 converged saddles, in 9,415 force calls, of which the last 3,978 gained little or nothing.", "barrier_eV": {"r²SCAN": 2.78, "r²SCAN+rVV10": 2.81, "PBEsol": 2.72, "HSE06": 2.7, "DD-PBE0": 2.71}, "r²SCAN": {"lowest_site": {"film's_bonds_changed": "none", "neighbours_Å": "N 2.05, N 2.20, N 2.21, N 2.28, Si 2.36, Si 2.55", "guest's_Bader_charge_e": 0.37, "cell's_moment_μB": 1.0, "guest's_Hirshfeld_moment_μB": 0.87, "highest_filled_level": {"over_the_film's_valence_edge_eV": -0.22, "share_on_the_guest": 0.51}, "lowest_empty_level": {"over_the_film's_valence_edge_eV": 1.04, "share_on_the_guest": 0.71}, "film's_strain_energy_eV": 1.59, "atoms_within_3.6_Å_of_the_guest_xyz": "N -1.46 -1.14 0.89; N 1.45 0.44 -1.59; N 1.17 -1.24 1.41; N -2.02 -0.08 -1.04; Si -1.26 -1.79 -0.89; Si 2.09 0.43 1.39; Si -0.41 -1.20 2.21; Si 1.03 -1.09 -2.44; N -0.56 0.47 2.86; N -1.12 2.59 0.88; Si -2.93 -0.29 0.51; N 1.89 2.20 1.12; N -0.52 -1.83 -2.49; Si 2.99 -0.39 -1.15; N 2.27 -1.90 -1.54; Si 0.41 2.99 1.46; Si -1.78 1.70 2.29; Si 1.45 2.04 -2.37; N 3.51 -0.11 0.49; N -0.18 -3.56 0.26; Si -2.59 0.97 -2.29"}, "highest_top": {"distance_from_the_lowest_site_Å": 4.8, "film's_bonds_changed_since_then": {"broken": {"Si–N": 2}, "made": {"Si–N": 2}}, "neighbours_Å": "N 2.04, N 2.14, Si 2.15, N 2.20, N 2.21, Si 2.42", "guest's_Bader_charge_e": 0.25, "cell's_moment_μB": 1.0, "guest's_Hirshfeld_moment_μB": 0.77, "highest_filled_level": {"over_the_film's_valence_edge_eV": -0.07, "share_on_the_guest": 0.59}, "lowest_empty_level": {"over_the_film's_valence_edge_eV": 1.23, "share_on_the_guest": 0.65}, "film's_strain_energy_eV": 1.79, "atoms_within_3.6_Å_of_the_guest_xyz": "N -0.93 -1.02 1.50; N 1.82 -1.04 -0.39; Si -0.49 2.08 -0.26; N -1.96 1.00 -0.05; N 1.09 1.75 -0.82; Si 1.86 0.41 -1.50; Si -0.87 -2.48 0.51; N 0.82 -0.38 -2.58; Si -0.19 0.04 2.74; Si -2.34 0.05 1.48; Si 1.14 -1.91 -1.78; N 0.64 1.49 2.39; N -0.27 -2.71 -1.20; Si -2.99 0.41 -1.43; N -1.81 0.65 3.01"}, "hops": [{"top_eV": 2.15, "neighbours_at_the_top_Å": "N 2.05, Si 2.26, N 2.27, N 2.41, Si 2.51, N 2.59, N 2.66, N 2.73", "next_site_eV": 0.52, "neighbours_there_Å": "N 2.10, N 2.13, Si 2.26, N 2.26, N 2.27, N 2.53, Si 2.54", "guest_moves_Å": 4.4, "film's_largest_move_Å": 0.4, "lesser_sites_passed": 3}, {"top_eV": 2.04, "neighbours_at_the_top_Å": "N 2.05, N 2.17, N 2.31, N 2.31, Si 2.31, N 2.42", "next_site_eV": 1.49, "neighbours_there_Å": "N 2.09, N 2.10, N 2.11, N 2.14, Si 2.28, Si 2.35", "guest_moves_Å": 1.4, "film's_largest_move_Å": 0.9}, {"top_eV": 2.78, "neighbours_at_the_top_Å": "N 2.04, N 2.14, Si 2.15, N 2.20, N 2.21, Si 2.42", "next_site_eV": 1.12, "neighbours_there_Å": "N 2.17, N 2.18, Si 2.27, N 2.30, N 2.31", "guest_moves_Å": 3.0, "film's_largest_move_Å": 1.0, "lesser_sites_passed": 2}, {"top_eV": 1.52, "top_is": "the highest point of a pull or a band, as no saddle converged", "neighbours_at_the_top_Å": "N 2.14, N 2.21, N 2.23, N 2.29, Si 2.31, Si 2.52", "next_site_eV": 0.9, "neighbours_there_Å": "N 2.18, N 2.25, N 2.27, N 2.55", "guest_moves_Å": 2.1, "film's_largest_move_Å": 0.8}, {"top_eV": 1.54, "neighbours_at_the_top_Å": "N 2.30, N 2.32, N 2.43, N 2.44, Si 2.47, Si 2.66, N 2.76", "next_site_eV": 0.44, "neighbours_there_Å": "N 2.09, N 2.20, N 2.31, Si 2.40, N 2.42", "guest_moves_Å": 2.3, "film's_largest_move_Å": 0.2}, {"top_eV": 0.92, "neighbours_at_the_top_Å": "N 2.12, N 2.16, N 2.24, N 2.45", "next_site_eV": 0.66, "neighbours_there_Å": "N 2.11, N 2.18, N 2.23, Si 2.43, N 2.61", "guest_moves_Å": 2.2, "film's_largest_move_Å": 0.2, "lesser_sites_passed": 1}], "film's_bonds_changed_at_the_end": "none", "lasting_change_in_the_film_eV": 0.0}}, "cell 2": {"search": "3 paths that a learned potential proposed, 744 pulls (134 of them drawing together atoms of the film that had lost a bond) and 17 bands met 205 sites and 41 converged saddles, in 20,385 force calls, of which the last 7,240 gained little or nothing.", "barrier_eV": {"r²SCAN+rVV10": 4.46, "PBEsol": 4.48, "HSE06": 4.3, "DD-PBE0": 4.31}, "r²SCAN": {"lowest_site": {"film's_bonds_changed": {"broken": {"Si–N": 2}, "made": {"Si–N": 1}}, "neighbours_Å": "N 1.98, N 2.15, N 2.18, Si 2.21, N 2.23", "guest's_Bader_charge_e": 0.25, "cell's_moment_μB": 1.0, "guest's_Hirshfeld_moment_μB": 0.74, "highest_filled_level": {"over_the_film's_valence_edge_eV": 0.22, "share_on_the_guest": 0.64}, "lowest_empty_level": {"over_the_film's_valence_edge_eV": 1.61, "share_on_the_guest": 0.63}, "film's_strain_energy_eV": 3.68, "atoms_within_3.6_Å_of_the_guest_xyz": "N -0.15 -1.80 -0.80; N -1.91 0.60 -0.76; N 0.81 2.01 0.22; Si -1.77 -0.81 1.06; N 1.65 -0.50 1.40; Si 0.22 -1.34 -2.35; Si 0.60 -1.65 2.26; Si 1.85 1.28 2.08; N 1.94 -1.24 -2.06; N -0.61 0.05 -3.04; Si -0.36 2.83 1.28; Si 1.62 2.34 -1.32; N -1.04 -1.18 2.71; Si -0.85 -3.08 -0.01; Si -1.94 0.97 -2.39; Si -2.99 1.35 0.34; N -2.33 -2.36 0.45; N 0.32 1.99 2.69; N -3.11 0.09 1.48; N -2.04 2.62 0.94; N 1.72 1.29 -2.71"}, "highest_top": {"distance_from_the_lowest_site_Å": 5.7, "film's_bonds_changed_since_then": {"broken": {"Si–N": 2}, "made": {"Si–N": 2}}, "neighbours_Å": "N 1.98, N 2.08, Si 2.14, N 2.25, N 2.76", "guest's_Bader_charge_e": 0.25, "cell's_moment_μB": 1.0, "guest's_Hirshfeld_moment_μB": 0.75, "highest_filled_level": {"over_the_film's_valence_edge_eV": 0.3, "share_on_the_guest": 0.55}, "lowest_empty_level": {"over_the_film's_valence_edge_eV": 1.29, "share_on_the_guest": 0.64}, "film's_strain_energy_eV": 3.43, "atoms_within_3.6_Å_of_the_guest_xyz": "N -1.00 0.67 -1.57; N 1.92 -0.22 -0.76; Si 0.72 -1.49 -1.36; N -0.74 1.96 0.80; Si -1.21 2.19 -0.89; Si -1.34 0.98 2.16; Si 2.54 -0.20 1.00; N 1.45 -1.28 1.97; N -1.42 -0.75 2.25; N 0.52 -2.82 -0.34; Si 0.08 -0.81 3.07; N 2.36 1.51 1.53; N 0.04 0.87 3.20; Si 2.79 1.05 -1.60; Si -0.94 0.53 -3.28; N -1.96 -2.46 -1.50; N 0.37 -1.83 -2.98; Si -1.16 -3.37 0.11"}, "hops": [{"top_eV": 3.06, "top_is": "the highest point of a pull or a band, as no saddle converged", "neighbours_at_the_top_Å": "N 1.98, N 2.06, N 2.12, Si 2.19", "next_site_eV": 0.47, "neighbours_there_Å": "N 2.11, N 2.13, N 2.20, N 2.25, Si 2.32, N 2.44, Si 2.44", "guest_moves_Å": 4.4, "film's_largest_move_Å": 0.9}, {"top_eV": 2.6, "top_is": "the highest point of a pull or a band, as no saddle converged", "neighbours_at_the_top_Å": "N 1.95, N 2.06, Si 2.28, Si 2.96", "next_site_eV": 2.27, "neighbours_there_Å": "N 2.16, N 2.21, Si 2.23, N 2.30, N 2.35, Si 2.37, N 2.38, N 2.68", "guest_moves_Å": 2.6, "film's_largest_move_Å": 0.9, "lesser_sites_passed": 2}, {"neighbours_at_the_top_Å": "N 1.98, N 2.08, Si 2.14, N 2.25, N 2.76", "next_site_eV": 3.12, "neighbours_there_Å": "N 2.02, N 2.10, N 2.17, N 2.19, Si 2.37, Si 2.42, Si 2.43, N 2.62", "guest_moves_Å": 3.1, "film's_largest_move_Å": 0.6, "lesser_sites_passed": 2}, {"top_eV": 4.17, "top_is": "the highest point of a pull or a band, as no saddle converged", "neighbours_at_the_top_Å": "N 2.06, N 2.12, N 2.15, N 2.26, N 2.32, Si 2.38, Si 2.39, Si 2.47, Si 2.47", "next_site_eV": 3.49, "neighbours_there_Å": "N 2.05, N 2.10, N 2.19, N 2.24, Si 2.25, Si 2.33, Si 2.37, N 2.38, N 2.62", "guest_moves_Å": 1.0, "film's_largest_move_Å": 0.5}, {"top_eV": 4.04, "top_is": "the highest point of a pull or a band, as no saddle converged", "neighbours_at_the_top_Å": "N 1.94, N 2.05, Si 2.21, N 2.23, Si 2.26, N 2.44, N 2.77", "next_site_eV": 3.52, "neighbours_there_Å": "N 1.93, N 1.95, Si 2.23, Si 2.28, N 2.29, N 2.49", "guest_moves_Å": 0.7, "film's_largest_move_Å": 0.8}, {"top_eV": 3.96, "neighbours_at_the_top_Å": "N 1.92, N 1.94, Si 2.20, Si 3.03", "next_site_eV": 1.35, "neighbours_there_Å": "N 1.95, N 1.96, N 2.10, Si 2.47", "guest_moves_Å": 2.8, "film's_largest_move_Å": 0.8, "lesser_sites_passed": 2}], "film's_bonds_changed_at_the_end": {"broken": {"Si–N": 2}, "made": {"Si–N": 2}}, "lasting_change_in_the_film_eV": 0.0}}, "cell 3": {"search": "17 paths that a learned potential proposed, 369 pulls and 17 bands met 120 sites and 52 converged saddles, in 10,774 force calls, of which the last 4,913 gained little or nothing.", "barrier_eV": {"r²SCAN": 3.8, "r²SCAN+rVV10": 3.82, "PBEsol": 3.35, "HSE06": 3.55, "DD-PBE0": 3.56}, "r²SCAN": {"lowest_site": {"film's_bonds_changed": "none", "neighbours_Å": "N 2.12, N 2.13, N 2.30, N 2.37, Si 2.45", "guest's_Bader_charge_e": 0.48, "cell's_moment_μB": 1.0, "guest's_Hirshfeld_moment_μB": 0.88, "highest_filled_level": {"over_the_film's_valence_edge_eV": -0.05, "share_on_the_guest": 0.6}, "lowest_empty_level": {"over_the_film's_valence_edge_eV": 1.62, "share_on_the_guest": 0.72}, "film's_strain_energy_eV": 1.47, "atoms_within_3.6_Å_of_the_guest_xyz": "N 1.11 -0.64 1.68; N -1.05 0.29 -1.83; N 1.13 -1.34 -1.50; N -2.31 -0.38 0.37; Si 0.27 1.52 -1.90; Si -0.47 -1.32 -2.13; Si -1.93 -1.98 0.24; Si -0.16 -0.83 2.74; N -1.33 -2.50 -1.31; N -0.92 -2.35 1.85; N 1.66 2.33 -1.47; N -1.08 0.61 2.97; Si 1.97 -2.70 -0.75; Si 2.12 -0.43 -2.68; N 1.02 0.69 -3.26; Si -2.23 1.33 -2.43; Si 2.39 -1.73 2.05"}, "highest_top": {"distance_from_the_lowest_site_Å": 10.1, "film's_bonds_changed_since_then": {"made": {"Si–N": 1}}, "neighbours_Å": "N 2.04, N 2.17, N 2.18, N 2.19, Si 2.30, Si 2.52, N 2.67", "guest's_Bader_charge_e": 0.37, "cell's_moment_μB": 1.0, "guest's_Hirshfeld_moment_μB": 0.79, "highest_filled_level": {"over_the_film's_valence_edge_eV": 0.48, "share_on_the_guest": 0.68}, "lowest_empty_level": {"over_the_film's_valence_edge_eV": 1.58, "share_on_the_guest": 0.64}, "film's_strain_energy_eV": 1.86, "atoms_within_3.6_Å_of_the_guest_xyz": "N 1.35 -1.46 0.47; N -0.91 1.42 -1.37; N -1.16 -1.71 -0.69; N -0.08 1.74 1.32; Si -1.13 -0.34 -1.98; Si -1.49 2.03 0.19; N -2.59 0.37 0.53; Si 0.14 -2.72 -0.01; Si 1.50 -0.95 2.14; Si 2.61 -0.91 -0.81; Si -2.66 -1.33 0.19; N 0.02 -0.59 2.99; N 0.12 -0.88 -3.00; Si -0.27 1.11 2.97; Si 0.18 2.52 -2.17; Si 0.67 3.30 0.69; N 1.32 3.14 -0.93; N 2.67 0.00 -2.31; N 2.71 0.24 2.27"}, "hops": [{"top_eV": 3.32, "neighbours_at_the_top_Å": "N 1.95, N 2.00, Si 2.22, N 2.23, Si 2.25", "next_site_eV": 2.05, "neighbours_there_Å": "N 2.03, N 2.08, Si 2.18, N 2.27, N 2.30, N 2.35, Si 2.37, Si 2.54", "guest_moves_Å": 3.6, "film's_largest_move_Å": 0.7, "lesser_sites_passed": 4}, {"top_eV": 3.29, "neighbours_at_the_top_Å": "N 1.70, N 2.07, N 2.29, Si 2.32, Si 2.48", "next_site_eV": 1.3, "neighbours_there_Å": "N 2.14, N 2.18, N 2.21, N 2.27, N 2.29, Si 2.55", "guest_moves_Å": 2.4, "film's_largest_move_Å": 0.8, "lesser_sites_passed": 2}, {"top_eV": 2.5, "neighbours_at_the_top_Å": "N 2.08, N 2.14, Si 2.31, N 2.48, N 2.48, N 2.57", "next_site_eV": 2.04, "neighbours_there_Å": "N 2.02, Si 2.17, N 2.19, N 2.28, N 2.33", "guest_moves_Å": 1.3, "film's_largest_move_Å": 0.5, "lesser_sites_passed": 1}, {"top_eV": 2.73, "neighbours_at_the_top_Å": "N 2.06, N 2.15, N 2.19, Si 2.25", "next_site_eV": 2.39, "neighbours_there_Å": "N 2.03, N 2.15, N 2.22, Si 2.23, N 2.47", "guest_moves_Å": 1.3, "film's_largest_move_Å": 0.5}, {"top_eV": 2.64, "top_is": "the highest point of a pull or a band, as no saddle converged", "neighbours_at_the_top_Å": "N 2.11, N 2.12, Si 2.37, N 2.44, N 2.48, N 2.61, N 2.66", "next_site_eV": 1.08, "neighbours_there_Å": "N 2.16, N 2.18, N 2.19, N 2.31, Si 2.41, N 2.75", "guest_moves_Å": 1.4, "film's_largest_move_Å": 0.4}, {"top_eV": 3.8, "neighbours_at_the_top_Å": "N 2.04, N 2.17, N 2.18, N 2.19, Si 2.30, Si 2.52, N 2.67", "next_site_eV": 2.84, "neighbours_there_Å": "N 2.14, N 2.15, N 2.19, N 2.19, Si 2.36, Si 2.40, N 2.41, N 2.68", "guest_moves_Å": 2.9, "film's_largest_move_Å": 0.7, "lesser_sites_passed": 2}], "film's_bonds_changed_at_the_end": {"broken": {"Si–N": 1}, "made": {"Si–N": 1}}, "lasting_change_in_the_film_eV": 0.0}}, "cell 4": {"search": "10 paths that a learned potential proposed, 821 pulls (77 of them drawing together atoms of the film that had lost a bond) and 21 bands met 198 sites and 56 converged saddles, in 21,162 force calls, of which the last 7,178 gained little or nothing.", "barrier_eV": {"r²SCAN": 4.12, "r²SCAN+rVV10": 4.16, "PBEsol": 3.68, "HSE06": 3.91, "DD-PBE0": 3.93}, "r²SCAN": {"lowest_site": {"film's_bonds_changed": {"broken": {"Si–N": 2}, "made": {"Si–N": 1}}, "neighbours_Å": "N 1.99, N 2.27, Si 2.29, N 2.35, N 2.35, N 2.44", "guest's_Bader_charge_e": 0.4, "cell's_moment_μB": 1.0, "guest's_Hirshfeld_moment_μB": 0.74, "highest_filled_level": {"over_the_film's_valence_edge_eV": -0.06, "share_on_the_guest": 0.5}, "lowest_empty_level": {"over_the_film's_valence_edge_eV": 1.58, "share_on_the_guest": 0.59}, "film's_strain_energy_eV": 2.47, "atoms_within_3.6_Å_of_the_guest_xyz": "N 0.08 -1.15 1.62; N 1.85 1.32 0.06; Si -2.06 0.98 -0.13; N -1.20 1.55 1.30; N 0.22 1.15 -2.04; N 1.03 -2.10 -0.69; Si 0.38 -2.63 0.86; Si 1.03 2.41 -1.04; Si 0.96 -0.60 2.97; Si 1.24 0.04 -2.98; Si 2.22 1.78 1.66; N -2.17 2.20 -1.30; Si -1.68 0.83 2.84; Si -0.32 3.17 1.36; Si 0.33 -2.72 -2.17; N 2.40 0.32 2.53; Si -1.27 1.87 -2.74; N -0.03 3.55 -0.30"}, "highest_top": {"distance_from_the_lowest_site_Å": 9.9, "film's_bonds_changed_since_then": {"broken": {"Si–N": 4}, "made": {"Si–N": 4}}, "neighbours_Å": "N 1.96, N 2.13, N 2.25, N 2.39, Si 2.41, Si 2.42", "guest's_Bader_charge_e": 0.38, "cell's_moment_μB": 1.0, "guest's_Hirshfeld_moment_μB": 0.75, "highest_filled_level": {"over_the_film's_valence_edge_eV": 0.76, "share_on_the_guest": 0.68}, "lowest_empty_level": {"over_the_film's_valence_edge_eV": 2.18, "share_on_the_guest": 0.61}, "film's_strain_energy_eV": 3.35, "atoms_within_3.6_Å_of_the_guest_xyz": "N 1.28 -1.46 0.28; N 0.86 1.94 -0.16; N -1.39 1.08 -1.41; N -0.81 -1.04 1.99; Si 1.59 1.37 1.18; Si 0.23 1.74 -1.66; Si 0.50 -2.15 1.56; Si -2.45 -0.96 1.49; Si -2.55 1.67 -0.23; N 1.05 0.74 -2.78; N -0.73 -2.69 -1.29; Si 1.87 -2.20 -1.07; N -3.08 0.52 0.87; N 3.03 0.20 1.21; N 1.21 0.74 3.03; Si -1.85 0.36 -2.94; Si -0.32 -0.39 3.52"}, "hops": [{"top_eV": 2.03, "neighbours_at_the_top_Å": "N 2.07, N 2.08, N 2.11, N 2.35, Si 2.56, N 2.62", "next_site_eV": 1.18, "neighbours_there_Å": "N 2.09, N 2.10, N 2.18, N 2.27, Si 2.47, Si 2.56, N 2.77", "guest_moves_Å": 1.7, "film's_largest_move_Å": 1.1}, {"top_eV": 2.62, "neighbours_at_the_top_Å": "N 2.13, N 2.16, N 2.21, Si 2.34, Si 2.39, N 2.42, N 2.66", "next_site_eV": 2.4, "neighbours_there_Å": "N 2.14, N 2.16, N 2.21, Si 2.33, N 2.39, Si 2.42, N 2.66", "guest_moves_Å": 1.4, "film's_largest_move_Å": 0.9, "lesser_sites_passed": 1}, {"top_eV": 3.35, "neighbours_at_the_top_Å": "N 2.12, N 2.21, N 2.22, Si 2.37, N 2.75", "next_site_eV": 2.44, "neighbours_there_Å": "N 2.07, N 2.17, N 2.20, N 2.23, Si 2.31, Si 2.47, N 2.61", "guest_moves_Å": 2.4, "film's_largest_move_Å": 0.2, "lesser_sites_passed": 1}, {"top_eV": 3.08, "neighbours_at_the_top_Å": "N 2.01, Si 2.20, N 2.21, N 2.24, N 2.30, N 2.59", "next_site_eV": 1.6, "neighbours_there_Å": "N 1.97, N 2.11, N 2.19, Si 2.46", "guest_moves_Å": 2.0, "film's_largest_move_Å": 0.5}, {"top_eV": 4.1, "neighbours_at_the_top_Å": "N 1.96, N 2.06, N 2.21, Si 2.32, N 2.65, Si 2.70", "next_site_eV": 3.34, "neighbours_there_Å": "N 2.05, N 2.21, N 2.21, N 2.26, Si 2.44, N 2.56", "guest_moves_Å": 5.0, "film's_largest_move_Å": 1.3, "lesser_sites_passed": 3}, {"top_eV": 4.12, "neighbours_at_the_top_Å": "N 1.96, N 2.13, N 2.25, N 2.39, Si 2.41, Si 2.42", "next_site_eV": 3.65, "neighbours_there_Å": "N 2.11, N 2.15, N 2.19, Si 2.21, N 2.52", "guest_moves_Å": 1.6, "film's_largest_move_Å": 0.9}], "film's_bonds_changed_at_the_end": {"broken": {"Si–N": 5}, "made": {"Si–N": 4}}, "lasting_change_in_the_film_eV": 1.53}}}, "doubts": ["Some of these results are doubtful; see the notes after them."], "notes_on_the_results": {"doubts": ["At the lowest site in cell 2, the guest binds to or undoes a flaw of the cell's own (Si with 5 bonds), which may hold some of the charge, and may be rarer in a real film.", "At the lowest site in cell 3, the guest binds to or undoes a flaw of the cell's own (N with 2 bonds), which may hold some of the charge, and may be rarer in a real film.", "At the lowest site in cell 4, the guest binds to or undoes a flaw of the cell's own (N with 2 bonds, N with 4 bonds), which may hold some of the charge, and may be rarer in a real film.", "In cell 4 the guest leaves the film damaged, so a lower way probably exists, which may be a collective one."]}, "run_times": ["further relaxations at one charge, in r²SCAN at the searches' cutoff, in our DFT code, 4 runs (113 atoms): 93 to 132 s each on one H200.", "a stretch of the search for hops, in r²SCAN at the searches' cutoff, in our DFT code, 10 runs (113 atoms): 796 to 2,333 s each on one H200.", "searches for saddles and their ends with a learned potential, and not DFT, 8 runs (113 atoms): 226 to 513 s each on one shared H100.", "saddles from proposed paths, in r²SCAN at the searches' cutoff, in our DFT code, 4 runs (113 atoms): 122 to 593 s each on one H200.", "bands that could complete a lower chain, in r²SCAN at the searches' cutoff, in our DFT code, 3 runs (113 atoms): 55 to 93 s each on one H100.", "single points in r²SCAN, with the search for lower states, in our DFT code, 14 runs (112 to 113 atoms): 60 to 504 s each on 8 vCPUs (AMD EPYC, Intel Xeon).", "single points in r²SCAN, then r²SCAN+rVV10, then PBEsol, with the search for lower states, in our DFT code, 9 runs (113 atoms): 107 to 212 s each on 8 vCPUs (AMD EPYC).", "single points in HSE06, then DD-PBE0, with the search for lower states, in our DFT code, 9 runs (113 atoms): 25 to 40 s each on one H200.", "relaxations of the film with the guest taken out, in r²SCAN at the searches' cutoff, in our DFT code, 4 runs (112 atoms): 136 to 177 s each on 4 vCPUs (AMD EPYC)."]}